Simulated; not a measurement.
{"series": "Loss of L from AuMeL as a neutral molecule, in the gas", "what_changes": "the ligand L", "about": "These values are gathered from the members' own records, and the series may have further members that aren't given here. A pair of members is compared in the methods that have both. The methods disagree on it if two put it in opposite orders, each by more than any stated margin, and it's otherwise too close to tell if one is within that margin. Signs are counted likewise. A percentage is null where the mean size is within the margin. Agreement between methods doesn't show that they're right.", "quantities": [{"quantity": "the reaction's enthalpy at 298 K, in kJ/mol", "methods_and_checks": ["Single points, in Gaussian bases, on PBE0-D3(BJ) structures, with shared vibrational and spin–orbit terms. CCSD(T) is in a triple-zeta basis, with MP2's correction to quadruple zeta. A member may never have been made. The check that follows covers only the members that are marked as within it. On 25 measured binding enthalpies of neutral ligands (mostly CO on transition metals, and amines and ethers on group 13), ωB97M-V is off by a mean of 13 kJ/mol (12%), and misses the marks that were set beforehand."], "members": [{"member": "AuMe(C2H4) (L = C2H4, ethylene)", "note": "It's within the check.", "ωB97M-V": 115.8, "PBE0-D3(BJ)": 118.7, "r²SCAN-D4": 122.3, "ωB97M(2)": 121.9, "CCSD(T)": 107.2}, {"member": "AuMe(vtms) (L = vtms, vinyltrimethylsilane)", "note": "It's within the check.", "ωB97M-V": 128.5, "PBE0-D3(BJ)": 130.2, "r²SCAN-D4": 133.5, "ωB97M(2)": 136.4, "CCSD(T)": 121.2}, {"member": "AuMe(C2Me2) (L = C2Me2, 2-butyne)", "note": "It's within the check.", "ωB97M-V": 118.2, "PBE0-D3(BJ)": 120.4, "r²SCAN-D4": 124.3, "ωB97M(2)": 124.5, "CCSD(T)": 111.3}, {"member": "AuMe(CO) (L = CO, carbonyl)", "note": "It's within the check.", "ωB97M-V": 134.8, "PBE0-D3(BJ)": 151.1, "r²SCAN-D4": 161.7, "ωB97M(2)": 142.5, "CCSD(T)": 128.1}, {"member": "AuMe(N2) (L = N2, dinitrogen)", "note": "It's within the check.", "ωB97M-V": 54.3, "PBE0-D3(BJ)": 62.3, "r²SCAN-D4": 70.3, "ωB97M(2)": 60.4, "CCSD(T)": 48.9}, {"member": "AuMe(CNMe) (L = CNMe, methyl isocyanide)", "note": "It's within the check.", "ωB97M-V": 167.3, "PBE0-D3(BJ)": 180.1, "r²SCAN-D4": 185.2, "ωB97M(2)": 177.3, "CCSD(T)": 164.1}, {"member": "AuMe(PF3) (L = PF3, trifluorophosphine)", "note": "It's within the check.", "ωB97M-V": 139.3, "PBE0-D3(BJ)": 146.8, "r²SCAN-D4": 155.0, "ωB97M(2)": 145.6, "CCSD(T)": 135.2}, {"member": "AuMe(PH3) (L = PH3, phosphine)", "note": "It's within the check.", "ωB97M-V": 142.7, "PBE0-D3(BJ)": 148.2, "r²SCAN-D4": 149.4, "ωB97M(2)": 149.0, "CCSD(T)": 136.6}, {"member": "AuMe(PMe3) (L = PMe3, trimethylphosphine)", "note": "It's within the check.", "ωB97M-V": 190.6, "PBE0-D3(BJ)": 196.8, "r²SCAN-D4": 198.1, "ωB97M(2)": 198.6, "CCSD(T)": 185.8}, {"member": "AuMe(PEt3) (L = PEt3, triethylphosphine)", "note": "It's within the check.", "ωB97M-V": 198.9, "PBE0-D3(BJ)": 205.5, "r²SCAN-D4": 205.2, "ωB97M(2)": 207.5, "CCSD(T)": 194.0}, {"member": "AuMe(NH3) (L = NH3, ammine)", "note": "It's within the check.", "ωB97M-V": 122.9, "PBE0-D3(BJ)": 122.4, "r²SCAN-D4": 122.5, "ωB97M(2)": 128.4, "CCSD(T)": 118.5}, {"member": "AuMe(NMe3) (L = NMe3, trimethylamine)", "note": "It's within the check.", "ωB97M-V": 133.0, "PBE0-D3(BJ)": 128.2, "r²SCAN-D4": 134.0, "ωB97M(2)": 144.6, "CCSD(T)": 137.1}, {"member": "AuMe(py) (L = py, pyridine)", "note": "It's within the check.", "ωB97M-V": 131.2, "PBE0-D3(BJ)": 131.8, "r²SCAN-D4": 136.4, "ωB97M(2)": 141.5, "CCSD(T)": 131.9}, {"member": "AuMe(NCMe) (L = NCMe, acetonitrile)", "note": "It's within the check. ", "ωB97M-V": 105.8, "PBE0-D3(BJ)": 110.5, "r²SCAN-D4": 113.8, "ωB97M(2)": 113.0, "CCSD(T)": 101.1}, {"member": "AuMe(OH2) (L = OH2, aqua)", "note": "It's within the check.", "ωB97M-V": 69.4, "PBE0-D3(BJ)": 65.8, "r²SCAN-D4": 71.4, "ωB97M(2)": 72.2, "CCSD(T)": 62.9}, {"member": "AuMe(thf) (L = thf, tetrahydrofuran)", "note": "It's within the check.", "ωB97M-V": 86.5, "PBE0-D3(BJ)": 79.8, "r²SCAN-D4": 87.3, "ωB97M(2)": 94.1, "CCSD(T)": 86.2}, {"member": "AuMe(SMe2) (L = SMe2, dimethyl sulfide)", "note": "It's within the check.", "ωB97M-V": 132.0, "PBE0-D3(BJ)": 135.5, "r²SCAN-D4": 138.0, "ωB97M(2)": 139.5, "CCSD(T)": 127.9}], "agreement": {"margin": 4.0, "all methods": {"on_each_member's_sign": {"agree": 17, "disagree": 0}, "on_each_pair's_order": {"agree": 116, "disagree": 4, "too_close_to_tell": 16}}, "PBE0-D3(BJ) against ωB97M-V": {"on_each_member's_sign": {"agree": 17, "disagree": 0}, "on_each_pair's_order": {"agree": 120, "disagree": 1, "too_close_to_tell": 15}, "mean_difference": 3.7, "mean_absolute_difference_as_percent_of_the_mean_size": 4.3, "mean_absolute_difference_in_changes_between_members_as_percent_of_their_mean_size": 16.3}, "r²SCAN-D4 against ωB97M-V": {"on_each_member's_sign": {"agree": 17, "disagree": 0}, "on_each_pair's_order": {"agree": 120, "disagree": 2, "too_close_to_tell": 14}, "mean_difference": 8.07, "mean_absolute_difference_as_percent_of_the_mean_size": 6.4, "mean_absolute_difference_in_changes_between_members_as_percent_of_their_mean_size": 18.2}, "ωB97M(2) against ωB97M-V": {"on_each_member's_sign": {"agree": 17, "disagree": 0}, "on_each_pair's_order": {"agree": 123, "disagree": 0, "too_close_to_tell": 13}, "mean_difference": 7.4, "mean_absolute_difference_as_percent_of_the_mean_size": 5.8, "mean_absolute_difference_in_changes_between_members_as_percent_of_their_mean_size": 5.4}, "CCSD(T) against ωB97M-V": {"on_each_member's_sign": {"agree": 17, "disagree": 0}, "on_each_pair's_order": {"agree": 122, "disagree": 0, "too_close_to_tell": 14}, "mean_difference": -4.31, "mean_absolute_difference_as_percent_of_the_mean_size": 3.8, "mean_absolute_difference_in_changes_between_members_as_percent_of_their_mean_size": 8.2}}}, {"quantity": "the length of the bond that breaks, in Å", "methods_and_checks": ["Relaxed in PBE0-D3(BJ), in the DFT code. On 33 measured gas-phase bond lengths, PBE0-D3(BJ) is off by a mean of 0.009 Å (0.5%), and passes the marks that were set beforehand."], "members": [{"member": "AuMe(CO) (L = CO, carbonyl)", "PBE0-D3(BJ)": 1.93}, {"member": "AuMe(N2) (L = N2, dinitrogen)", "PBE0-D3(BJ)": 2.036}, {"member": "AuMe(CNMe) (L = CNMe, methyl isocyanide)", "PBE0-D3(BJ)": 1.957}, {"member": "AuMe(PF3) (L = PF3, trifluorophosphine)", "PBE0-D3(BJ)": 2.222}, {"member": "AuMe(PH3) (L = PH3, phosphine)", "PBE0-D3(BJ)": 2.275}, {"member": "AuMe(PMe3) (L = PMe3, trimethylphosphine)", "PBE0-D3(BJ)": 2.284}, {"member": "AuMe(PEt3) (L = PEt3, triethylphosphine)", "PBE0-D3(BJ)": 2.291}, {"member": "AuMe(NH3) (L = NH3, ammine)", "PBE0-D3(BJ)": 2.151}, {"member": "AuMe(NMe3) (L = NMe3, trimethylamine)", "PBE0-D3(BJ)": 2.182}, {"member": "AuMe(py) (L = py, pyridine)", "PBE0-D3(BJ)": 2.114}, {"member": "AuMe(NCMe) (L = NCMe, acetonitrile)", "PBE0-D3(BJ)": 2.035}, {"member": "AuMe(OH2) (L = OH2, aqua)", "PBE0-D3(BJ)": 2.228}, {"member": "AuMe(thf) (L = thf, tetrahydrofuran)", "PBE0-D3(BJ)": 2.212}, {"member": "AuMe(SMe2) (L = SMe2, dimethyl sulfide)", "PBE0-D3(BJ)": 2.339}]}]}